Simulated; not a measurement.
{"material": "amorphous Ge₃₆S₅₀Se₁₄", "nominal_atomic_percent": {"Ge": 36.0, "S": 50.0, "Se": 14.0}, "how_its_cells_were_made": "A learned potential (a NEP) cooled 6 melts of about 100 atoms (starting temperature 1200 K) at 0.7 K/ps, under 0.3 GPa, and another, PET-MAD, annealed them. VASP, in r²SCAN+rVV10 without spin, then relaxed each glass's atoms and volume at 0 K. The melts were cooled under a load, which was chosen to bring six trial glasses near their measured densities. So fast a quench leaves more disorder than a real glass has, and the composition may really crystallise or unmix.", "cell": "Number 2 of 6. One cell's values scatter about the glass's.", "atoms_in_the_cell": {"Ge": 36, "S": 50, "Se": 14}, "structure": {"method": "A learned potential's quench, last relaxed in r²SCAN+rVV10 by our DFT code.", "cubic_cell_side_angstrom": 14.1, "positions_angstrom": {"Ge": [[1.18, 6.77, 12.64], [10.17, 9.46, 1.89], [9.86, 6.67, 10.97], [11.78, 11.01, 10.84], [11.22, 8.59, 8.39], [2.06, 11.44, 8.22], [0.9, 3.72, 2.98], [3.74, 13.52, 0.19], [5.25, 0.15, 11.29], [8.93, 0.35, 3.9], [2.52, 8.36, 9.94], [7.63, 10.76, 6.41], [3.23, 10.66, 2.05], [7.68, 6.89, 0.9], [9.11, 3.39, 11.45], [3.58, 5.23, 10.74], [12.29, 0.04, 3.61], [10.79, 3.81, 8.51], [2.86, 0.13, 8.65], [7.64, 13.41, 12.95], [12.7, 0.47, 10.78], [10.63, 2.98, 2.3], [6.48, 5.55, 12.61], [5.38, 4.26, 5.53], [0.49, 8.44, 7.04], [7.12, 9.11, 3.5], [13.13, 4.82, 0.76], [0.84, 13.04, 2.56], [12.01, 11.41, 0.66], [1.74, 7.49, 1.87], [8.18, 3.66, 4.59], [2.43, 6.1, 5.19], [2.68, 3.43, 7.49], [8.99, 11.21, 9.1], [9.91, 0.81, 9.48], [6.04, 12.49, 2.55]], "S": [[11.86, 1.52, 8.62], [11.24, 3.61, 0.28], [0.74, 3.48, 0.62], [9.81, 11.41, 0.77], [9.02, 1.81, 5.54], [9.55, 7.2, 8.71], [1.79, 12.81, 9.98], [3.57, 9.92, 8.76], [9.57, 10.89, 11.22], [6.32, 7.64, 13.39], [1.41, 8.88, 11.78], [6.06, 12.24, 11.67], [4.92, 0.75, 9.17], [1.41, 5.11, 11.12], [7.09, 10.21, 8.57], [12.34, 12.61, 9.46], [1.16, 7.13, 8.68], [4.4, 7.28, 10.49], [9.78, 7.66, 0.65], [12.4, 9.64, 1.94], [6.92, 1.36, 12.06], [12.29, 2.24, 3.62], [3.82, 8.62, 2.35], [2.67, 5.52, 3.05], [4.22, 4.18, 8.89], [5.84, 14.04, 0.93], [12.45, 8.95, 10.23], [1.41, 1.82, 8.37], [11.14, 4.55, 10.73], [9.72, 4.71, 3.39], [2.74, 6.51, 0.01], [3.02, 12.91, 6.85], [12.89, 13.48, 1.43], [6.99, 13.45, 4.31], [0.13, 13.66, 4.58], [9.16, 1.29, 1.88], [3.47, 11.35, 14.02], [1.05, 10.87, 2.56], [10.41, 0.59, 11.61], [4.69, 4.25, 12.41], [1.68, 8.2, 5.17], [10.52, 10.54, 7.57], [1.15, 4.66, 6.37], [3.37, 0.6, 12.46], [0.19, 10.63, 7.35], [4.07, 2.52, 6.01], [4.5, 6.25, 5.94], [8.69, 2.66, 9.16], [4.11, 12.07, 3.53], [6.8, 6.99, 2.93]], "Se": [[7.49, 4.83, 6.5], [7.6, 5.42, 10.55], [6.8, 10.5, 1.54], [8.47, 13.41, 8.41], [13.12, 5.44, 3.0], [10.57, 12.82, 4.42], [12.42, 7.66, 6.55], [2.29, 0.56, 1.71], [7.76, 4.62, 0.27], [9.42, 9.35, 4.11], [6.13, 3.45, 3.43], [13.16, 11.6, 12.72], [5.87, 9.4, 5.44], [13.02, 6.66, 13.31]]}}, "density": {"method": "The volume that VASP's r²SCAN+rVV10 gave after the learned potential's quench.", "known_error": "It was about 4% under the measured density in 32 chalcogenide glasses and films.", "g_per_cm3": 3.15}, "thermal_conductivity": {"method": "Calculated by the harmonic theory of Allen and Feldman, in r²SCAN+rVV10 without spin, by our plane-wave PAW DFT code. That relaxed the cell's atoms again at its volume, to 0.003 eV/Å, and found its force constants by perturbation theory, at 300 eV and Γ. They were interpolated to 4×4×4 wavevectors, with the long-ranged forces of the Born charges. A mode's diffusivity sums its couplings to the others by the heat flux, and we gave that sum's delta function a Gaussian's standard deviation of 0.56 meV, which is four spacings of the lower half of the modes. The modes have Bose–Einstein statistics, and the structure is frozen at every temperature. Anharmonicity, the long free paths of sound waves, any electrons' heat and a film's interfaces are left out.", "known_error": "It usually reads low, and it failed its check on changes. For about 35 chalcogenide glasses and films at room temperature, it gave a median of about 0.75 of the measured value, and 0.6 to 1.15 for eight in ten. Most bulk selenides read about 0.7, as did Ge₂Sb₂Te₅, the best-measured film, while one laboratory's films and two Te-rich glasses mostly read high. It followed the changes among bulk Ge–Ga–Se glasses, but among like tellurides it did worse than assuming none. Other temperatures are unchecked, and many such glasses soften or crystallise below 600 K.", "at_300_k_w_per_m_k": 0.19, "along_x_y_and_z_at_300_k_w_per_m_k": [0.196, 0.212, 0.162], "by_temperature_w_per_m_k": {"100 K": 0.153, "150 K": 0.171, "200 K": 0.181, "250 K": 0.186, "300 K": 0.19, "400 K": 0.194, "500 K": 0.196, "600 K": 0.197}}, "dielectric_response": {"method": "Perturbation theory in r²SCAN+rVV10 by our DFT code, on one shifted k-point, with the ions' part from the harmonic modes at Γ. One soft mode can dominate that part in a cell.", "known_error": "These weren't checked against measurements, and defect levels in a quenched cell's gap can inflate them. In 99 chalcogenide cells the electronic constant was a median 6% above that of a method in VASP, and the static one 9%.", "electronic_dielectric_constant": 5.06, "static_dielectric_constant": 7.61, "mean_born_charges_e": {"Ge": 2.43, "S": -1.42, "Se": -1.2}}, "run_times": ["r²SCAN+rVV10 relaxation, perturbation theory with a field and Allen–Feldman sums in our DFT code (100 atoms): 675 s on 16 vCPUs (AMD EPYC)."]}